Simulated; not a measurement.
{"formula": "YCuTeS", "space_group": "P2_1/c", "property": "point defect", "of": {"defect": "Te vacancy"}, "method": {"name": "HSE06 supercell at one k-point, with the atoms held where r²SCAN left them after a search in PBEsol, and corrected for its size", "program": "VASP 6.6.1, with our DFT code for the band gap and the permittivities, and pydefect 0.10.1 for the correction", "known_error": "Seven anion vacancies' levels were 0.5 eV from measured ones on average."}, "notes": ["Charges from +2 to 0 were calculated, in a supercell of 48 atoms whose images lie 9.7 Å apart. There, at one mean-value k-point, away from Γ, VASP relaxed six defect structures with PBEsol, and then, with r²SCAN, the best at each charge that the defect held. A relaxation stops, often at its first step in the second functional, once it is predicted to gain under 4 meV more in the first or 8 meV in the second, and that gain is counted. One that runs out of steps may have up to 50 meV left. The size correction (after Kumagai and Oba) uses a static permittivity of 20 to 37 by axis.", "Only the nearest neighbours are listed, so longer bonds may be left out.", "The remaining notes are on the crystal's structure and ground state.", "r²SCAN puts Cu's and Ag's filled d levels too high, so such a compound's gap is typically 0.6 to 1.1 eV too narrow, and can close.", "With spin–orbit coupling a gap in r²SCAN is usually too narrow, so it needn't be nearer the real one than the gap without."], "caution": "Some of these results are doubtful; see the notes after them.", "values": {"host_band_gap_eV": 1.13, "stable_charges": [2, 0], "further_charges_may_be_stable": true, "transition_levels": [{"charges": "+2/0", "above_valence_band_eV": 0.66, "below_conduction_band_eV": 0.47}]}, "structure": {"cell": {"a": 6.309, "b": 7.42, "c": 7.441, "beta": 92.73}, "sites": [["Y", "4e", 0.1377, 0.0227, 0.2699], ["Cu", "4e", 0.4229, 0.6543, 0.4637], ["Te", "4e", 0.3791, 0.1115, 0.7242], ["S", "4e", 0.0774, 0.7322, 0.4993]], "relaxed_in": "r²SCAN", "starting_structure": "a guess, made by putting other elements into another crystal's structure, and relaxing or resizing it with learned potentials"}, "ground_state": {"method": "r²SCAN", "program": "our DFT code", "energy_above_hull_meV_per_atom": 35, "magnetic_order": "none"}, "notes_on_the_results": {"notes": ["VASP then ran HSE06 on three of the defect's structures and on the perfect cell, with the atoms held. Those are the states that were stable in r²SCAN or might become so, and the hybrid hasn't tested any other charge. The valence-band top is the perfect cell's highest level, moved by r²SCAN's step from its k-point to the true top, and the gap of 1.1 eV is HSE06's by our DFT code. These values leave out spin–orbit coupling, which narrows the ground state's gap by 0.10 eV.", "As the Fermi level rises through the gap, the defect's charge goes from +2 to 0. (+2/0) lies 0.66 eV above the valence-band top and 0.47 eV below the conduction-band bottom. It takes more than one electron at once (negative U), and there the charge +1 lies 0.32 eV higher. No negative state was found to be stable in the gap.", "Counting from the valence-band top, the study from r²SCAN's energies, in the same gap, has (+2/0) at 0.60 eV.", "At a charge of +2, one Cu atom nearby moves 1.3 Å away from the site, and then has 1 S at 2.27 Å and 3 Te at 2.54 to 2.65 Å. At a charge of 0, one Cu atom nearby moves 1.1 Å towards the site, and then has 1 S at 2.41 Å, 2 Cu at 2.53 Å and 2 Te at 2.84 to 2.95 Å.", "No run was made at a negative charge, since the search stops where PBEsol shows no level of the defect's own for more electrons, so such a state isn't ruled out."]}, "run_times": {"this_property": ["Our DFT code, r²SCAN single point (16 atoms, 36 k-points): 15 s on 4 vCPUs (Intel Xeon).", "Our DFT code, HSE06 single point with band energies (16 atoms, 54 k-points, bands at 1 k-point): 4.4 min on 16 vCPUs (AMD EPYC).", "Our DFT code, HSE06 single point (16 atoms, 54 k-points): 3.6 min on 16 vCPUs (AMD EPYC).", "Our DFT code, r²SCAN single point with band energies (16 atoms, 54 k-points, bands at 4 k-points): 19 s on 4 vCPUs (Intel Xeon).", "Our DFT code, r²SCAN DFPT Γ-point phonons, permittivity and Born charges with their ground state (16 atoms, 108 k-points, 441-point k-mesh for the density and further k-points of its own for the field's response): 6.4 min on 16 vCPUs (AMD EPYC).", "pydefect, finite-size charge corrections, 8 runs: 2 to 3 s each on 4 vCPUs, summing to 18 s.", "Its runs, timed or not, include those on the perfect crystal, and the semilocal search for the defect's structures."]}}